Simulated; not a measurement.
{"formula": "C15H19ClO3", "space_group": "P-1", "property": "spin–orbit splittings at the band edges", "method": {"name": "r²SCAN with spin–orbit coupling", "program": "dft", "known_error": "In our tests on 11 semiconductors with no atom heavier than tellurium, r²SCAN's split-off energies were typically 5% under the measured ones (in Carrier and Wei, arXiv:cond-mat/0403409), while its gaps are usually too narrow, and its spin splittings have had only one test against measurement (Sakano et al., arXiv:1205.3005)."}, "notes": ["The bands, and so the gap, were made self-consistent with spin–orbit coupling, with no atom moved.", "The crystal has an inversion, which with time reversal keeps every level twofold, so no band's spins are split.", "Coordinates of k are in the reciprocal axes of the conventional cell.", "The remaining notes are on the crystal's structure and ground state.", "In a crystal of molecules, the gap in r²SCAN+rVV10 was typically 35 to 45% narrower than by G₀W₀ in our tests."], "structure": {"cell": {"a": 8.392, "b": 9.09, "c": 10.428, "alpha": 71.42, "beta": 75.01, "gamma": 73.03}, "sites": [["C", "2i", 0.0122, 0.2132, 0.2745], ["C", "2i", 0.0184, 0.2589, 0.1329], ["C", "2i", 0.1136, 0.6248, 0.92], ["C", "2i", 0.1048, 0.0979, 0.834], ["C", "2i", 0.122, 0.7173, 0.6376], ["C", "2i", 0.1963, 0.2583, 0.5974], ["C", "2i", 0.25, 0.5511, 0.8343], ["C", "2i", 0.252, 0.5988, 0.6927], ["C", "2i", 0.2558, 0.1351, 0.7235], ["C", "2i", 0.3487, 0.5551, 0.2732], ["C", "2i", 0.382, 0.4217, 0.9014], ["C", "2i", 0.3737, -0.0154, 0.6903], ["C", "2i", 0.3679, 0.8085, 0.0889], ["C", "2i", 0.4752, 0.266, 0.7219], ["C", "2i", 0.466, 0.6665, 0.1861], ["H", "2i", 0.0224, 0.2068, 0.8584], ["H", "2i", 0.0322, 0.0434, 0.7969], ["H", "2i", 0.1123, 0.586, 1.0297], ["H", "2i", 0.1256, 0.2045, 0.0663], ["H", "2i", 0.1094, 0.2141, 0.5651], ["H", "2i", 0.1284, 0.3713, 0.6218], ["H", "2i", 0.1279, 0.7566, 0.5274], ["H", "2i", 0.1454, 0.015, 0.9275], ["H", "2i", 0.2362, 0.623, 0.327], ["H", "2i", 0.301, 0.2781, 0.5122], ["H", "2i", 0.2636, 0.8767, 0.1488], ["H", "2i", 0.3045, 0.9275, 0.652], ["H", "2i", 0.3107, 0.505, 0.2068], ["H", "2i", 0.3547, 0.5474, 0.6213], ["H", "2i", 0.3172, 0.7642, 0.0258], ["H", "2i", 0.4094, 0.4574, 0.3501], ["H", "2i", 0.4189, 0.9002, 0.7817], ["H", "2i", 0.4821, 0.012, 0.6113], ["H", "2i", 0.4496, 0.8862, 0.0204], ["O", "2i", 0.3414, 0.2049, 0.7906], ["O", "2i", 0.3702, 0.3855, 0.0259], ["O", "2i", 0.4552, 0.735, 0.3953], ["Cl", "2i", 0.1738, 0.0627, 0.3418]], "relaxed_in": "r²SCAN+rVV10", "starting_structure": "a measured one from the Crystallography Open Database"}, "values": {"r²SCAN_gap_without_the_coupling_eV": 3.3, "r²SCAN_gap_with_the_coupling_eV": 3.3, "valence_top_at": "near k = (−0.08, 0.21, 0.38)", "conduction_bottom_at": "zone-boundary point k = (0.5, 0, 0)", "valence_spin_splitting_meV": 0, "valence_spin_splitting_coefficient_α_eV_Å": 0, "conduction_spin_splitting_meV": 0, "conduction_spin_splitting_coefficient_α_eV_Å": 0}, "ground_state": {"method": "r²SCAN+rVV10", "program": "dft", "energy_above_hull_meV_per_atom": 155, "magnetic_order": "none"}, "notes_on_the_results": {"notes": ["Without the coupling, neither edge is a threefold level that lies clear of the other bands, so no split-off energy is given.", "The remaining notes are on the crystal's structure and ground state.", "Its volume ends 10% smaller than in the measured structure from which it began. The calculation leaves out thermal and zero-point expansion."]}, "run_times": {"this_property": ["r²SCAN single point, 2 runs (76 atoms): 19 s (18 k-points) and 36 s (60 k-points) on 16 vCPUs (Intel Xeon).", "r²SCAN single point with band energies, 2 runs (76 atoms, 18 k-points): 28 s (bands at 70 k-points) and 28 s (bands at 39 k-points) on 16 vCPUs (Intel Xeon).", "r²SCAN+SOC single point with band energies (76 atoms, 18 k-points, with a search for the band edges over many further k-points): 90 s on 16 vCPUs (Intel Xeon).", "Together these used 54 vCPU-minutes."]}}